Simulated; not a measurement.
{"title": "Diffusion of Si through hexagonal MoC, by C vacancies", "series": ["Guests in hexagonal MoC, on the C site", "Si in conducting carbides, on a non-metal's site"], "method": "Plane-wave PAW DFT in our DFT code, in a neutral periodic cell of the ideal crystal, of fixed size, at 0 K, with no zero-point energy or spin–orbit coupling. The learned potential PET-OMat-S 1.0 proposed starting structures, and gives none of the values. r²SCAN relaxed them with quicker settings: a 2×2×2 k-mesh, a smearing of 0.2 eV, coarser grids, larger cores for a host's late metals, and plane waves that fade out around 390 eV. r²SCAN's energies are single points at those structures, on a 6×6×6 mesh (interpolated from a coarser one) with that cutoff at 450 eV and a search for lower electronic and magnetic states, and are extrapolated from a smearing of 0.1 eV to none. PBEsol, RPBE and optB86b-vdW gave single points on the coarse mesh, with spin only where r²SCAN has moments and with those structures stretched to each one's own lattice, and take r²SCAN's correction for the mesh. HSE06 did likewise at r²SCAN's lattice, for r²SCAN's lowest form and highest saddle alone, though a hybrid on so coarse a mesh is unreliable in a conductor.", "search": "The potential found 15 forms and tried 113 paths between them. r²SCAN then made 18 relaxations, screened the saddles that could matter by single points, and made 9 climbing-image elastic bands, from bent starts. No saddle's vibrations were calculated. The search allows one vacancy, within 5.1 Å of the guest, and at most one host atom on a wrong site, so it leaves out clusters of vacancies. This is diffusion through the perfect lattice, while in a real film grain boundaries are often much faster.", "definitions": "The migration barrier is the highest saddle of the lowest path found on which the guest can travel without end, over the defect's lowest form. The pair has to travel as a whole, so the vacancy must also get round the guest, or leave it and come back. A binding energy is positive where the two attract. The activation energies are the highest saddle over the lone guest on its site, with and without the cost of making the vacancy, and hold at low temperature while few guests are paired. But where a vacancy costs less than the binding energy, most guests on these sites are paired in equilibrium, so the one with equilibrium vacancies counts from the pair, and equals the migration barrier. Clusters aren't allowed for. A guest that prefers another sort of site has to pay that difference too. A removed host atom goes to a reservoir at either of two limits. Each is where the host meets that pure element (body-centred cubic Mo; diamond) or, if that comes first, where the other element's vacancies cost nothing. Each method has its own limits, which are named as in r²SCAN. These are outer bounds, which ignore antisites, the host's other compounds and any that the guest would form. A relaxation volume is by how much the defect would swell the crystal at a fixed shape (which the bulk modulus also assumes), and directions are on the conventional cell's three axes.", "known_errors": "Against measurements, the main method's activation energies with equilibrium vacancies, taken at a pure element's chemical potential or midway between the two and not at these records' narrower limits, were 51% off on average (2.25 eV, and at worst 101% too high, for Mo in MoSi₂) for 10 cases in TiC, ZrC, NbC, NiAl, MoSi₂, TiSi₂, CoSi₂ and TiN, and 9 were too high. That misses our mark for the values. The other functionals erred alike. The cell's size and the search's limits explain a part. The rest, which wasn't tested, is probably that real samples are off stoichiometry, and diffuse by clusters of defects or along boundaries. So diffusion in a real film may be many decades faster. The barrier wasn't checked apart from the other terms. In tests, a final mesh 1.6 times as dense moved 9 barriers by 0.01 eV on average (0.4% of their size, and 0.03 eV at most), and 21 vacancies' formation energies by 0.03 eV on average (1.4% of their size, and 0.13 eV at most). Cells of twice the size moved 14 barriers by 0.09 eV on average (3.0% of their size, and 0.39 eV at most), and 12 vacancies' formation energies by 0.07 eV on average (2.3% of their size, and 0.29 eV at most). VASP in our DFT code's place moved 7 barriers by 0.01 eV on average (0.3% of their size, and 0.02 eV at most), and 4 vacancies' formation energies by 0.01 eV on average (0.3% of their size, and 0.02 eV at most). The search can miss a lower path or form. Of 53 routes that a test searched again, twice as hard and with other potentials, 4 ended with a saddle or a resting form over 0.1 eV lower, and 2 with one that much higher, by up to 23% of the barrier. Binding energies are less sure in proportion. The denser mesh moved 7 of them by 0.03 eV on average (9% of their size, and 0.06 eV at most), and the larger cells moved 10 by 0.04 eV (10%, and 0.14 eV at most).", "host": {"name": "hexagonal MoC", "structure": "WC type", "space_group": "P-6m2 (187)", "r²SCAN lattice constants, Å": [2.912, 2.912, 2.817], "r²SCAN bulk modulus, GPa": 365, "supercell": "128 sites, at least 11.27 Å from their images", "formation energy, eV per atom": {"r²SCAN": -0.21, "PBEsol": -0.23, "RPBE": -0.18, "optB86b-vdW": -0.23}, "r²SCAN mean Bader charges, e": {"Mo": 1.34, "C": -1.34}, "r²SCAN chemical potentials, in eV from the pure elements'": {"Mo-rich": {"Mo": 0.0, "C": -0.43}, "C-rich": {"Mo": -0.43, "C": 0.0}}}, "values": {"migration barrier, eV": {"r²SCAN": 2.58, "PBEsol": 2.39, "RPBE": 2.28, "optB86b-vdW": 2.41, "HSE06": 2.66}, "vacancy's formation energy, eV": {"against pure C": {"r²SCAN": 2.1, "PBEsol": 2.12, "RPBE": 1.87, "optB86b-vdW": 2.12}, "Mo-rich": {"r²SCAN": 1.68, "PBEsol": 1.67, "RPBE": 1.5, "optB86b-vdW": 1.67}, "C-rich": {"r²SCAN": 2.1, "PBEsol": 2.12, "RPBE": 1.87, "optB86b-vdW": 2.12}}, "activation energy with equilibrium vacancies, eV": {"Mo-rich": {"r²SCAN": 4.06, "PBEsol": 3.87, "RPBE": 3.61, "optB86b-vdW": 3.89}, "C-rich": {"r²SCAN": 4.49, "PBEsol": 4.32, "RPBE": 3.97, "optB86b-vdW": 4.34}}, "binding energy of the lowest pair, eV": {"r²SCAN": 0.19, "PBEsol": 0.18, "RPBE": 0.18, "optB86b-vdW": 0.18}, "activation energy at a fixed concentration of vacancies, eV": {"r²SCAN": 2.39, "PBEsol": 2.2, "RPBE": 2.1, "optB86b-vdW": 2.22}, "r²SCAN binding energy of a pair 5.04 Å apart, partly with the quicker settings, eV": 0.07, "the path's highest hop that moves the guest": {"in which": "the guest moves 1.55 Å", "its top over the lowest pair, eV": {"r²SCAN": 1.75, "PBEsol": 1.74, "RPBE": 1.67, "optB86b-vdW": 1.73}}, "directions": "That barrier is for travel within the (0 0 1) plane or any equivalent. A vacancy that goes further than 5.1 Å from the guest wasn't tried, and might open more directions at that barrier.", "migration barrier in all three dimensions (an upper bound), eV": {"r²SCAN": 5.05, "PBEsol": 5.32, "RPBE": 4.81, "optB86b-vdW": 5.12}, "agreement": "r²SCAN, PBEsol, RPBE and optB86b-vdW put the migration barrier from 2.28 to 2.58 eV, a spread of 12% of r²SCAN's value."}, "rates": {"about": "Each is log₁₀ of a rate in s⁻¹, as ν exp(−E/kT) with that functional's energy. ν is 11 THz, the frequency in a sine-shaped well of the limiting hop's r²SCAN height, length and mass. That leaves out the entropy and the number of equivalent hops, which can add two or more decades, and an error of 0.1 eV is 0.75 decades at 400 °C.", "one pair's passages over the highest saddle": {"100 °C": {"r²SCAN": -21.8, "PBEsol": -19.2, "RPBE": -17.7, "optB86b-vdW": -19.5}, "400 °C": {"r²SCAN": -6.3, "PBEsol": -4.8, "RPBE": -4.0, "optB86b-vdW": -5.0}, "800 °C": {"r²SCAN": 0.9, "PBEsol": 1.9, "RPBE": 2.4, "optB86b-vdW": 1.8}}}, "the lowest form, in r²SCAN": {"form": "The guest is on a site of C, 0.07 Å from its centre. Empty site: C (2.9 Å from the guest).", "guest's nearest atoms' distances, Å": {"Mo": [2.31, 2.31, 2.33, 2.33, 2.33, 2.33], "C": [2.82, 2.82, 2.85, 2.91, 2.93, 2.97, 2.99]}, "guest's Bader charge, e": 0.17, "guest's Bader volume, Å³": 10.8, "guest's moment, μB": 0.0, "relaxation volume, Å³": 9.0, "atoms around the guest (x y z from it, Å)": "Mo -0.01 -1.73 1.52; Mo -0.01 -1.73 -1.52; Mo 1.53 0.95 1.47; Mo 1.53 0.95 -1.47; Mo -1.55 0.95 1.46; Mo -1.55 0.95 -1.46; C -0.01 0.06 2.82; C -0.01 0.06 -2.82; C -1.42 -2.47 0.00; C 2.91 0.06 0.00; C -2.93 0.08 0.00; C 1.47 2.59 0.00; C -1.49 2.59 0.00"}, "the highest saddle, in r²SCAN": {"on a hop in which": "an atom of C moves 2.82 Å", "that atom's nearest atoms' distances, Å": {"C": [1.86], "Mo": [2.07, 2.07, 2.13, 2.13]}, "guest's nearest atoms' distances, Å": {"Mo": [2.31, 2.31, 2.33, 2.33, 2.34, 2.34], "C": [2.85, 2.85, 2.92, 2.93, 2.99]}, "guest's Bader charge, e": 0.16, "guest's Bader volume, Å³": 11.0, "guest's moment, μB": 0.0, "relaxation volume, Å³": 11.2, "atoms around the guest (x y z from it, Å)": "Mo -0.01 -1.74 1.51; Mo -0.01 -1.74 -1.51; Mo -1.53 0.97 -1.47; Mo -1.53 0.97 1.47; Mo 1.55 0.97 -1.46; Mo 1.55 0.97 1.46; C 0.01 0.10 -2.85; C 0.01 0.10 2.85; C -2.92 0.09 0.00; C 2.93 0.09 0.00; C -1.47 2.61 0.00; C 1.49 2.61 0.00; C 0.30 -3.13 0.00"}, "path": {"about": "Energies here are r²SCAN's with the quicker settings, over form A, which is the lowest with the final ones. These hops can be repeated without end, and each round advances the guest by 2.52 Å along [1 2 0] on average.", "forms": {"A": {"energy, eV": 0.0, "form": "The guest is on a site of C, 0.07 Å from its centre. Empty site: C (2.9 Å from the guest)."}, "B": {"energy, eV": 1.65, "form": "The guest lies off the sites, 1.6 Å from the nearest. Empty sites: C (1.6 Å from the guest), C (1.6 Å from the guest)."}}, "hops": [{"from": "A", "to": "B", "in which": "the guest moves 1.55 Å", "top, eV": 1.71}, {"from": "B", "to": "A", "in which": "the guest moves 1.55 Å", "top, eV": 1.71}, {"from": "A", "to": "A", "in which": "an atom of C moves 2.82 Å", "top, eV": 2.56}, {"from": "A", "to": "A", "in which": "an atom of C moves 2.9 Å", "top, eV": 2.39}]}, "run_times": ["r²SCAN relaxation of the perfect supercell, in our DFT code (128 atoms): 54 s on 16 vCPUs (AMD EPYC).", "r²SCAN single points at the full cutoff, on the fine mesh with a search for lower electronic states, and on the coarse mesh, in our DFT code, 10 runs (127 to 128 atoms): 450 to 1,919 s each on 16 vCPUs (AMD EPYC, Intel Xeon).", "single points in PBEsol, RPBE, optB86b-vdW, in our DFT code, 4 runs (127 to 128 atoms): 96 to 3,424 s each on 8 vCPUs (AMD EPYC).", "relaxations of a reference crystal or molecule in each functional, in our DFT code, 8 runs (1 to 8 atoms): 5 to 15 s each on 8 vCPUs (AMD EPYC).", "a search for forms and paths with the learned potential PET-OMat-S 1.0, which only proposes structures (127 atoms): 1,158 s on 8 vCPUs (AMD EPYC).", "a stretch of the search for the lowest path, which is many r²SCAN relaxations and elastic bands, in our DFT code, 2 runs (127 atoms): 1,449 to 3,222 s each on 16 vCPUs (AMD EPYC, Intel Xeon).", "single points in HSE06, in our DFT code (127 atoms): 50 s on one H100.", "a search for single sites' forms with the learned potential PET-OMat-S 1.0, which only proposes structures, 2 runs (127 to 128 atoms): 46 to 516 s each on 4 vCPUs (AMD EPYC, Intel Xeon).", "r²SCAN relaxations of one site, in our DFT code, 2 runs (127 to 128 atoms): 51 to 56 s each on 8 vCPUs (AMD EPYC)."]}